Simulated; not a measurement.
{"formula": "TiCr2", "space_group": "P6_3/mmc", "property": "stiffness", "units": {"bulk modulus": "GPa", "isotropic shear modulus": "GPa", "isotropic Young's modulus": "GPa", "elastic constant C₁₁": "GPa", "elastic constant C₁₂": "GPa", "elastic constant C₁₃": "GPa", "elastic constant C₃₃": "GPa", "elastic constant C₄₄": "GPa", "elastic constant C₆₆": "GPa"}, "notes": ["The starting structure is a measured one from the Crystallography Open Database, with 12 atoms in the primitive cell.", "A method without structure_from relaxed the crystal itself. Its time sums all of its runs on this crystal, with any search of magnetic orders. A method with structure_from starts from that ground state, whose runs its time leaves out, and so does one with relaxed_again_from, which then relaxes the crystal by its own method. Runs on elements and free atoms, which many crystals share, are mostly left out too. Machines differ, so like runs' times can differ severalfold. K-points are counted before symmetry."], "calculated": {"learned potentials": [{"method": "PET-MAD, Reuss's bound at 300 K, on a structure that the potential relaxed and DFT didn't", "program": "the learned potential PET-MAD", "relaxed_again_from": "r²SCAN", "calculation": "quasi-harmonic phonons in a learned potential", "values": {"bulk modulus": 161}, "details": {"bulk modulus": "and 162.1 at 0 K without vibrations"}, "vCPU_hours": 0.13, "longest_run": "The learned potential PET-MAD, relaxation, and quasi-harmonic phonons in supercells (12-atom unit cell): 1.7 min on 4 vCPUs (AMD EPYC)"}, {"method": "PET-OMAD, Reuss's bound at 300 K, on a structure that the potential relaxed and DFT didn't", "program": "the learned potential PET-OMAD", "relaxed_again_from": "r²SCAN", "calculation": "quasi-harmonic phonons in a learned potential", "values": {"bulk modulus": 182}, "details": {"bulk modulus": "and 195.9 at 0 K without vibrations"}, "vCPU_hours": 0.1, "longest_run": "The learned potential PET-OMAD, relaxation, and quasi-harmonic phonons in supercells (12-atom unit cell): 85 s on 4 vCPUs (AMD EPYC)"}, {"method": "PET-OMat, Reuss's bound at 300 K, on a structure that the potential relaxed and DFT didn't", "program": "the learned potential PET-OMat", "relaxed_again_from": "r²SCAN", "calculation": "quasi-harmonic phonons in a learned potential", "values": {"bulk modulus": 189}, "details": {"bulk modulus": "and 189.8 at 0 K without vibrations"}, "vCPU_hours": 0.11, "longest_run": "The learned potential PET-OMat, relaxation, and quasi-harmonic phonons in supercells (12-atom unit cell): 92 s on 4 vCPUs (AMD EPYC)"}], "the local density approximation": [{"method": "LDA", "program": "our DFT code", "structure_from": "LDA", "calculation": "small strains", "values": {"bulk modulus": 228, "isotropic shear modulus": 73.4, "isotropic Young's modulus": 199, "isotropic Poisson's ratio": 0.355, "elastic constant C₁₁": 351, "elastic constant C₁₂": 166, "elastic constant C₁₃": 174, "elastic constant C₃₃": 324, "elastic constant C₄₄": 56.3, "elastic constant C₆₆": 92.5}, "vCPU_hours": 0.65, "longest_run": "Our DFT code, LDA relaxation in a fixed cell for the elastic constants (12 atoms, 1,764 k-points, 4 steps): 68 s on 16 vCPUs (AMD EPYC)"}], "GGAs": [{"method": "AM05", "program": "VASP 6.6.1", "structure_from": "AM05", "calculation": "small strains", "values": {"bulk modulus": 213, "isotropic shear modulus": 77.4, "isotropic Young's modulus": 207, "isotropic Poisson's ratio": 0.338, "elastic constant C₁₁": 339, "elastic constant C₁₂": 150, "elastic constant C₁₃": 158, "elastic constant C₃₃": 312, "elastic constant C₄₄": 62.1, "elastic constant C₆₆": 94.5}}, {"method": "BLYP", "program": "our DFT code", "structure_from": "BLYP", "calculation": "small strains", "values": {"bulk modulus": 183, "isotropic shear modulus": 56.7, "isotropic Young's modulus": 154, "isotropic Poisson's ratio": 0.359, "elastic constant C₁₁": 278, "elastic constant C₁₂": 134, "elastic constant C₁₃": 139, "elastic constant C₃₃": 263, "elastic constant C₄₄": 42.3, "elastic constant C₆₆": 71.8}, "vCPU_hours": 1.0, "longest_run": "Our DFT code, BLYP relaxation in a fixed cell for the elastic constants (12 atoms, 1,764 k-points, 4 steps): 2.0 min on 16 vCPUs (AMD EPYC)"}, {"method": "PBE", "program": "our DFT code", "structure_from": "PBE", "calculation": "small strains", "values": {"bulk modulus": 198, "isotropic shear modulus": 72.1, "isotropic Young's modulus": 193, "isotropic Poisson's ratio": 0.337, "elastic constant C₁₁": 314, "elastic constant C₁₂": 139, "elastic constant C₁₃": 145, "elastic constant C₃₃": 293, "elastic constant C₄₄": 57.8, "elastic constant C₆₆": 87.5}, "vCPU_hours": 0.83, "longest_run": "Our DFT code, PBE relaxation in a fixed cell for the elastic constants (12 atoms, 1,764 k-points, 4 steps): 83 s on 16 vCPUs (AMD EPYC)"}, {"method": "PBEsol", "program": "our DFT code", "structure_from": "PBEsol", "calculation": "small strains", "values": {"bulk modulus": 214, "isotropic shear modulus": 75.9, "isotropic Young's modulus": 204, "isotropic Poisson's ratio": 0.341, "elastic constant C₁₁": 338, "elastic constant C₁₂": 152, "elastic constant C₁₃": 159, "elastic constant C₃₃": 313, "elastic constant C₄₄": 60.3, "elastic constant C₆₆": 93.0}, "vCPU_hours": 1.1, "longest_run": "Our DFT code, PBEsol relaxation in a fixed cell for the elastic constants (12 atoms, 1,764 k-points, 4 steps): 2.3 min on 16 vCPUs (Intel Xeon)"}, {"method": "PBEsol, Reuss's bound at 300 K, on the crystal relaxed again in that", "program": "Our DFT code; the learned potential PET-OMAD; the learned potential PET-MAD; the learned potential PET-OMat", "relaxed_again_from": "r²SCAN", "calculation": "quasi-harmonic phonons", "notes": ["Learned potentials only chose its wavevectors and screened its stability."], "values": {"bulk modulus": 208}, "details": {"bulk modulus": "and 213.2 at 0 K without vibrations"}, "vCPU_hours": 3.3, "longest_run": "Our DFT code, PBEsol single point (24 atoms, 98 k-points): 70 s on 16 vCPUs (Intel Xeon)"}, {"method": "revPBE", "program": "our DFT code", "structure_from": "revPBE", "calculation": "small strains", "values": {"bulk modulus": 190, "isotropic shear modulus": 71.3, "isotropic Young's modulus": 190, "isotropic Poisson's ratio": 0.333, "elastic constant C₁₁": 303, "elastic constant C₁₂": 131, "elastic constant C₁₃": 138, "elastic constant C₃₃": 284, "elastic constant C₄₄": 57.6, "elastic constant C₆₆": 85.9}, "vCPU_hours": 0.96, "longest_run": "Our DFT code, revPBE relaxation in a fixed cell for the elastic constants (12 atoms, 1,764 k-points, 4 steps): 97 s on 16 vCPUs (AMD EPYC)"}, {"method": "RPBE", "program": "our DFT code", "structure_from": "RPBE", "calculation": "small strains", "values": {"bulk modulus": 186, "isotropic shear modulus": 70.9, "isotropic Young's modulus": 189, "isotropic Poisson's ratio": 0.331, "elastic constant C₁₁": 299, "elastic constant C₁₂": 129, "elastic constant C₁₃": 135, "elastic constant C₃₃": 281, "elastic constant C₄₄": 57.5, "elastic constant C₆₆": 85.2}, "vCPU_hours": 0.73, "longest_run": "Our DFT code, RPBE relaxation in a fixed cell for the elastic constants (12 atoms, 1,764 k-points, 4 steps): 69 s on 16 vCPUs (AMD EPYC)"}], "GGAs with dispersion forces": [{"method": "BEEF-vdW", "program": "VASP 6.6.1", "structure_from": "BEEF-vdW", "calculation": "small strains", "values": {"bulk modulus": 196, "isotropic shear modulus": 70.7, "isotropic Young's modulus": 189, "isotropic Poisson's ratio": 0.339, "elastic constant C₁₁": 311, "elastic constant C₁₂": 139, "elastic constant C₁₃": 145, "elastic constant C₃₃": 290, "elastic constant C₄₄": 56.3, "elastic constant C₆₆": 86.2}}, {"method": "optB86b-vdW", "program": "VASP 6.6.1", "structure_from": "optB86b-vdW", "calculation": "small strains", "values": {"bulk modulus": 208, "isotropic shear modulus": 71.0, "isotropic Young's modulus": 191, "isotropic Poisson's ratio": 0.347, "elastic constant C₁₁": 325, "elastic constant C₁₂": 149, "elastic constant C₁₃": 155, "elastic constant C₃₃": 301, "elastic constant C₄₄": 55.6, "elastic constant C₆₆": 87.8}}, {"method": "optB88-vdW", "program": "VASP 6.6.1", "structure_from": "optB88-vdW", "calculation": "small strains", "values": {"bulk modulus": 202, "isotropic shear modulus": 65.0, "isotropic Young's modulus": 176, "isotropic Poisson's ratio": 0.354, "elastic constant C₁₁": 310, "elastic constant C₁₂": 147, "elastic constant C₁₃": 153, "elastic constant C₃₃": 290, "elastic constant C₄₄": 49.5, "elastic constant C₆₆": 81.5}}, {"method": "PBE+D3", "program": "our DFT code", "structure_from": "PBE+D3", "calculation": "small strains", "values": {"bulk modulus": 211, "isotropic shear modulus": 77.1, "isotropic Young's modulus": 206, "isotropic Poisson's ratio": 0.337, "elastic constant C₁₁": 337, "elastic constant C₁₂": 148, "elastic constant C₁₃": 155, "elastic constant C₃₃": 312, "elastic constant C₄₄": 61.3, "elastic constant C₆₆": 94.1}, "vCPU_hours": 0.95, "longest_run": "Our DFT code, PBE+D3 relaxation in a fixed cell for the elastic constants (12 atoms, 1,764 k-points, 4 steps): 1.9 min on 16 vCPUs (AMD EPYC)"}, {"method": "rev-vdW-DF2", "program": "VASP 6.6.1", "structure_from": "rev-vdW-DF2", "calculation": "small strains", "values": {"bulk modulus": 206, "isotropic shear modulus": 70.1, "isotropic Young's modulus": 189, "isotropic Poisson's ratio": 0.347, "elastic constant C₁₁": 322, "elastic constant C₁₂": 148, "elastic constant C₁₃": 154, "elastic constant C₃₃": 299, "elastic constant C₄₄": 54.7, "elastic constant C₆₆": 86.8}}, {"method": "revPBE+D3", "program": "our DFT code", "structure_from": "revPBE+D3", "calculation": "small strains", "values": {"bulk modulus": 216, "isotropic shear modulus": 81.0, "isotropic Young's modulus": 216, "isotropic Poisson's ratio": 0.333, "elastic constant C₁₁": 348, "elastic constant C₁₂": 150, "elastic constant C₁₃": 156, "elastic constant C₃₃": 321, "elastic constant C₄₄": 64.6, "elastic constant C₆₆": 98.8}, "vCPU_hours": 0.85, "longest_run": "Our DFT code, revPBE+D3 relaxation in a fixed cell for the elastic constants (12 atoms, 1,764 k-points, 4 steps): 88 s on 16 vCPUs (AMD EPYC)"}, {"method": "rVV10", "program": "VASP 6.6.1", "structure_from": "rVV10", "calculation": "small strains", "values": {"bulk modulus": 199, "isotropic shear modulus": 72.6, "isotropic Young's modulus": 194, "isotropic Poisson's ratio": 0.338, "elastic constant C₁₁": 316, "elastic constant C₁₂": 140, "elastic constant C₁₃": 147, "elastic constant C₃₃": 295, "elastic constant C₄₄": 58.7, "elastic constant C₆₆": 87.6}}, {"method": "vdW-DF-cx", "program": "VASP 6.6.1", "structure_from": "vdW-DF-cx", "calculation": "small strains", "values": {"bulk modulus": 212, "isotropic shear modulus": 73.4, "isotropic Young's modulus": 197, "isotropic Poisson's ratio": 0.345, "elastic constant C₁₁": 333, "elastic constant C₁₂": 152, "elastic constant C₁₃": 158, "elastic constant C₃₃": 308, "elastic constant C₄₄": 57.7, "elastic constant C₆₆": 90.5}}, {"method": "vdW-DF2", "program": "VASP 6.6.1", "structure_from": "vdW-DF2", "calculation": "small strains", "values": {"bulk modulus": 180, "isotropic shear modulus": 58.7, "isotropic Young's modulus": 159, "isotropic Poisson's ratio": 0.353, "elastic constant C₁₁": 277, "elastic constant C₁₂": 131, "elastic constant C₁₃": 136, "elastic constant C₃₃": 263, "elastic constant C₄₄": 44.8, "elastic constant C₆₆": 73.1}}, {"method": "vdW-DF3-opt2", "program": "VASP 6.6.1", "structure_from": "vdW-DF3-opt2", "calculation": "small strains", "values": {"bulk modulus": 208, "isotropic shear modulus": 70.3, "isotropic Young's modulus": 190, "isotropic Poisson's ratio": 0.348, "elastic constant C₁₁": 324, "elastic constant C₁₂": 150, "elastic constant C₁₃": 156, "elastic constant C₃₃": 301, "elastic constant C₄₄": 54.8, "elastic constant C₆₆": 87.2}}], "meta-GGAs": [{"method": "MS2", "program": "VASP 6.6.1", "structure_from": "MS2", "calculation": "small strains", "values": {"bulk modulus": 216, "isotropic shear modulus": 69.0, "isotropic Young's modulus": 187, "isotropic Poisson's ratio": 0.356, "elastic constant C₁₁": 335, "elastic constant C₁₂": 156, "elastic constant C₁₃": 161, "elastic constant C₃₃": 320, "elastic constant C₄₄": 49.2, "elastic constant C₆₆": 89.3}}, {"method": "OFR2", "program": "VASP 6.6.1", "structure_from": "OFR2", "calculation": "small strains", "values": {"bulk modulus": 216, "isotropic shear modulus": 78.1, "isotropic Young's modulus": 209, "isotropic Poisson's ratio": 0.338, "elastic constant C₁₁": 342, "elastic constant C₁₂": 152, "elastic constant C₁₃": 159, "elastic constant C₃₃": 317, "elastic constant C₄₄": 62.5, "elastic constant C₆₆": 95.0}}, {"method": "revTPSS", "program": "VASP 6.6.1", "structure_from": "revTPSS", "calculation": "small strains", "values": {"bulk modulus": 216, "isotropic shear modulus": 78.6, "isotropic Young's modulus": 210, "isotropic Poisson's ratio": 0.338, "elastic constant C₁₁": 344, "elastic constant C₁₂": 152, "elastic constant C₁₃": 159, "elastic constant C₃₃": 320, "elastic constant C₄₄": 62.4, "elastic constant C₆₆": 96.1}}, {"method": "r²SCAN", "program": "our DFT code", "structure_from": "r²SCAN", "calculation": "small strains", "values": {"bulk modulus": 212, "isotropic shear modulus": 74.1, "isotropic Young's modulus": 199, "isotropic Poisson's ratio": 0.343, "elastic constant C₁₁": 333, "elastic constant C₁₂": 149, "elastic constant C₁₃": 158, "elastic constant C₃₃": 308, "elastic constant C₄₄": 58.1, "elastic constant C₆₆": 92.1}, "vCPU_hours": 1.6, "longest_run": "Our DFT code, r²SCAN relaxation in a fixed cell for the elastic constants (12 atoms, 1,764 k-points, 4 steps): 2.6 min on 16 vCPUs (AMD EPYC)"}, {"method": "r²SCAN+D3", "program": "our DFT code", "structure_from": "r²SCAN+D3", "calculation": "small strains", "values": {"bulk modulus": 218, "isotropic shear modulus": 76.2, "isotropic Young's modulus": 205, "isotropic Poisson's ratio": 0.343, "elastic constant C₁₁": 344, "elastic constant C₁₂": 154, "elastic constant C₁₃": 162, "elastic constant C₃₃": 317, "elastic constant C₄₄": 59.5, "elastic constant C₆₆": 95.0}, "vCPU_hours": 2.1, "longest_run": "Our DFT code, r²SCAN+D3 relaxation in a fixed cell for the elastic constants (12 atoms, 1,764 k-points, 4 steps): 4.3 min on 16 vCPUs (Intel Xeon)"}, {"method": "r²SCAN+D4", "program": "our DFT code", "structure_from": "r²SCAN+D4", "calculation": "small strains", "values": {"bulk modulus": 214, "isotropic shear modulus": 74.9, "isotropic Young's modulus": 201, "isotropic Poisson's ratio": 0.344, "elastic constant C₁₁": 338, "elastic constant C₁₂": 151, "elastic constant C₁₃": 160, "elastic constant C₃₃": 312, "elastic constant C₄₄": 58.7, "elastic constant C₆₆": 93.3}, "vCPU_hours": 2.4, "longest_run": "Our DFT code, r²SCAN+D4 relaxation in a fixed cell for the elastic constants (12 atoms, 1,764 k-points, 4 steps): 4.7 min on 16 vCPUs (Intel Xeon)"}, {"method": "r²SCAN+rVV10", "program": "our DFT code", "structure_from": "r²SCAN+rVV10", "calculation": "small strains", "values": {"bulk modulus": 216, "isotropic shear modulus": 75.8, "isotropic Young's modulus": 204, "isotropic Poisson's ratio": 0.343, "elastic constant C₁₁": 340, "elastic constant C₁₂": 152, "elastic constant C₁₃": 161, "elastic constant C₃₃": 314, "elastic constant C₄₄": 59.5, "elastic constant C₆₆": 94.1}, "vCPU_hours": 1.9, "longest_run": "Our DFT code, r²SCAN+rVV10 relaxation in a fixed cell for the elastic constants (12 atoms, 1,764 k-points, 4 steps): 3.7 min on 16 vCPUs (Intel Xeon)"}, {"method": "r²SCAN, Reuss's bound at 300 K", "program": "Our DFT code; the learned potential PET-OMAD; the learned potential PET-MAD; the learned potential PET-OMat", "structure_from": "r²SCAN", "calculation": "quasi-harmonic phonons", "notes": ["Learned potentials only chose its wavevectors and screened its stability."], "values": {"bulk modulus": 206}, "details": {"bulk modulus": "and 210.6 at 0 K without vibrations"}, "vCPU_hours": 3.8, "longest_run": "Our DFT code, r²SCAN single point (24 atoms, 96 k-points): 94 s on 16 vCPUs (Intel Xeon)"}, {"method": "SCAN", "program": "VASP 6.6.1", "structure_from": "SCAN", "calculation": "small strains", "values": {"bulk modulus": 218, "isotropic shear modulus": 73.0, "isotropic Young's modulus": 197, "isotropic Poisson's ratio": 0.349, "elastic constant C₁₁": 340, "elastic constant C₁₂": 157, "elastic constant C₁₃": 162, "elastic constant C₃₃": 317, "elastic constant C₄₄": 55.3, "elastic constant C₆₆": 91.6}}], "the RPA": [{"method": "RPA", "program": "VASP 6.6.1; our DFT code", "structure_from": "r²SCAN", "calculation": "the RPA on the bulk modulus", "uncertainty_of_the_calculation": {"bulk modulus": 13}, "values": {"bulk modulus": 189}}]}, "without_a_value": [{"methods": ["AFQMC on the volume, on r²SCAN in our DFT code"], "why": "Our set-up doesn't run it: As it's set up here, AFQMC walks closed shells at one k-point, so it takes only an insulator without moments, and this crystal isn't one."}, {"methods": ["small strains, on LAK in VASP"], "why": "It ran, and gave no value of this that we count. Its report says: Stiffness: no result. A strained cell's calculation didn't finish."}, {"methods": ["small strains, on PBE+U in our DFT code"], "why": "Our set-up doesn't run it: It has no ground state to start from. PBE+U's Hubbard U and elements' energies were fitted to oxides, and don't hold in an alloy."}, {"methods": ["small strains in HSE06, on HSE06 in our DFT code"], "why": "It ran, and gave no value of this that we count. Its report says: There are no reliable elastic constants in HSE06. The change in r²SCAN's energies between the two k-meshes doesn't fit a stress that is linear in the strain, so it can't correct for the coarse k-mesh."}, {"methods": ["small strains in HSE06, on HSE06+D3 in our DFT code"], "why": "It ran, and gave no value of this that we count. Its report says: There are no reliable elastic constants in HSE06+D3. The different strains' stresses disagree too much to give reliable elastic constants."}, {"methods": ["small strains in a hybrid, on HSEsol in our DFT code"], "why": "It ran, and gave no value of this that we count. Its report says: There are no reliable elastic constants in HSEsol. The different strains' stresses disagree too much to give reliable elastic constants."}, {"methods": ["small strains in a hybrid, on PBE0 in our DFT code"], "why": "It ran, and gave no value of this that we count. Its report says: There are no reliable elastic constants in PBE0. The different strains' stresses disagree too much to give reliable elastic constants."}, {"methods": ["small strains in a hybrid, on B3LYP in our DFT code"], "why": "It gave no result. The electrons did not reach self-consistency."}, {"methods": ["small strains in a hybrid, on r²SCANh in our DFT code"], "why": "It ran, and gave no value of this that we count. Its report says: There are no reliable elastic constants in r²SCANh. The different strains' stresses disagree too much to give reliable elastic constants."}, {"methods": ["small strains in a hybrid, on r²SCAN0 in our DFT code"], "why": "It ran, and gave no value of this that we count. Its report says: There are no reliable elastic constants in r²SCAN0. The change in r²SCAN's energies between the two k-meshes doesn't fit a stress that is linear in the strain, so it can't correct for the coarse k-mesh."}]}